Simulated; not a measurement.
{"formula": "CsRbHBr3", "space_group": "Cmcm", "property": "Bader charges", "method": {"name": "r²SCAN+rVV10, with Bader's analysis of the density", "program": "our DFT code", "known_error": "In our tests on over 100 crystals, our DFT code's and VASP's mean charges of an element differed by 0.01 e in the median, and by about 0.3 e at most, in perchlorates, where our DFT code's match a calculation with all the electrons."}, "notes": ["Sites are numbered by element in the order of the structure's list, and are given only where an element's atoms differ by 0.05 e or more.", "A Bader charge is not an oxidation state: in a salt it's usually smaller, and in an alloy it also counts how the atoms share the space.", "Our own script averages the atoms' charges, and gives any maximum of the density on a bond between two like atoms of a non-metal or metalloid to those atoms.", "The remaining notes are on the crystal's structure and ground state.", "The gap of a halide in r²SCAN+rVV10 is typically 25 to 35% too narrow, by our tests."], "structure": {"cell": {"a": 5.127, "b": 17.26, "c": 10.468}, "sites": [["Cs", "4c", 0, 0.2578, 0.25], ["Rb", "4a", 0, 0, 0], ["H", "4c", 0, 0.6277, 0.25], ["Br", "4c", 0, 0.8894, 0.25], ["Br", "8f", 0, 0.3692, 0.587]], "relaxed_in": "r²SCAN+rVV10", "starting_structure": "a calculated one from the Alexandria database"}, "values": {"mean_charges_e": {"Cs": 0.85, "Rb": 0.85, "H": 0.27, "Br": -0.66}, "charges_of_unlike_sites_e": {"Br1": -0.83, "Br2": -0.57}, "mean_basin_volumes_Å3": {"Cs": 40.5, "Rb": 30.0, "H": 3.9, "Br": 46.5}}, "ground_state": {"method": "r²SCAN+rVV10", "program": "our DFT code", "energy_above_hull_meV_per_atom": 60, "magnetic_order": "none"}, "notes_on_the_results": {"notes": ["The basins leave out 8% of the cell, where the density is under 0.001 electrons per bohr³."]}, "run_times": {"this_property": ["Our DFT code, r²SCAN+rVV10 single point with Bader charges (12 atoms, 96 k-points): 45 s on 4 vCPUs (Intel Xeon)."]}}